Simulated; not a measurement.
{"formula": "FeIn2TeO8", "space_group": "Cmmm", "property": "Bader charges", "method": {"name": "r²SCAN+U (U = 2.5 eV on Fe), with Bader's analysis of the density", "program": "our DFT code", "known_error": "In our tests on over 100 crystals, our DFT code's and VASP's mean charges of an element differed by 0.01 e in the median, and by about 0.3 e at most, in perchlorates, where our DFT code's match a calculation with all the electrons."}, "notes": ["Sites are numbered by element in the order of the structure's list, and are given only where an element's atoms differ by 0.05 e or more.", "A Bader charge is not an oxidation state: in a salt it's usually smaller, and in an alloy it also counts how the atoms share the space.", "Our own script averages the atoms' charges, and gives any maximum of the density on a bond between two like atoms of a non-metal or metalloid to those atoms.", "Electrons between the atoms, as in an electride, count as an atom's unless the density has a maximum there.", "The values leave out spin–orbit coupling.", "The remaining notes are on the crystal's structure and ground state.", "r²SCAN+U can choose the wrong magnetic order, or give one to a crystal that really has none."], "caution": "The crystal's structure or ground state is in some doubt; see the notes after the results.", "structure": {"cell": {"a": 6.522, "b": 6.863, "c": 6.331}, "sites": [["Fe", "2a", 0, 0, 0], ["In", "4l", 0, 0.5, 0.2462], ["Te", "2d", 0, 0, 0.5], ["O", "4g", 0.2806, 0, 0], ["O", "4h", 0.2909, 0, 0.5], ["O", "8n", 0, 0.1815, 0.2627]], "relaxed_in": "r²SCAN+U (U = 2.5 eV on Fe)", "starting_structure": "a calculated one from the Alexandria database"}, "values": {"mean_charges_e": {"Fe": 2.01, "In": 2.05, "Te": 3.45, "O": -1.2}, "charges_of_unlike_sites_e": {"O1": -1.12, "O2": -1.26, "O3": -1.21}, "mean_basin_volumes_Å3": {"Fe": 7.6, "In": 11.1, "Te": 8.7, "O": 12.9}}, "ground_state": {"method": "r²SCAN+U", "program": "our DFT code", "energy_above_hull_meV_per_atom": 124, "magnetic_order": "antiferromagnetic"}, "notes_on_the_results": {"notes": ["The remaining notes are on the crystal's structure and ground state.", "The ground state's Fermi level lies about 1.1 eV below a gap of about 0.9 eV, with 2 holes between them for every 24 atoms.", "The crystal comes out as a metal with its U, which suits insulators: a U favours moments, and an order of charges or orbitals that would open a gap can be missed."]}, "run_times": {"this_property": ["Our DFT code, r²SCAN+U single point with Bader charges (24 atoms, 384 k-points, spin-polarised): 38 s on 16 vCPUs (AMD EPYC)."]}}